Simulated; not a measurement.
{"material": "amorphous Ta₅₀Al₃₁Zr₁₉ oxide", "family": "amorphous high-κ oxides", "design": {"base": "Ta", "second": "Zr", "second_percent": 19, "third": "Al", "third_percent": 31, "fourth": null, "fourth_percent": 0, "nitrogen": 0}, "nominal_atomic_percent": {"Al": 10.02, "O": 67.69, "Ta": 16.16, "Zr": 6.14}, "method": "One cell of this glass, which learned potentials quenched from the melt and DFT then relaxed. One cell's values scatter about the glass's. Springs kept the hot anions from pairing. So fast a quench leaves more disorder than a real glass has, and the composition may really crystallise or unmix. VASP then calculated the cells in r²SCAN+rVV10 at one k-point, without spin. A cell counts as relaxed if no force is over 0.15 eV/Å. A learned potential proposes how the ions follow a strain or a field, and directions in which it slides are pinned. That can leave one cell's modulus a fifth too high. The moduli are Voigt's averages, an upper bound. Neighbours are counted within 1.32 times the cation's usual distance to its three nearest anions, and their means are over the cations. The mean bond length averages each kind of bond's median. The formation energy is from the elements' crystals and molecules, whose runs had their own cutoff and k-meshes, with no correction. The electrons' responses are plain r²SCAN's. The spectrum is of independent electrons on a finer mesh, with the empty bands raised by HSE06's shift. Tauc's line is fitted where α is 30,000 to 200,000 per cm, and no gap is given where it ends well below the cells' lowest transitions. The index is at 633 nm, from ε∞ in a finite field, with that spectrum's dispersion.", "check_against_measurements": {"summary": "Against measurements on dense films and bulk glasses of oxides and oxynitrides, this method's mean error, and its root-mean-square error in a change, were: density 1% low and 5% (45 cases); Young's modulus 18% low and 21% (29 cases); index 1% high and 3% (34 cases); dielectric constant κ 3% low and 37% (76 cases); Tauc gap 13% low and 23% (31 cases, and 1 with no value). Over amorphous materials of all sorts, they were 1% high and 2% for 50 bond lengths, and 1% high and 13% for 53 coordination numbers. No formation energy or thermal conductivity was compared.", "properties": {"density": {"bar": "met", "least_change_taken_as_resolved": "12%"}, "Young's modulus": {"bar": "missed, with an error in a change of 21% (23% among films), against a bar of 11% and 64% for predicting no change", "least_change_taken_as_resolved": "26%"}, "refractive index": {"bar": "missed, with an error in a change of 4.1% among films, against a bar of 3.5% and 19% for predicting no change", "least_change_taken_as_resolved": "7%"}, "dielectric constant κ": {"bar": "missed, with an error in a change of 37% (45% among films), against a bar of 15% and 90% for predicting no change", "least_change_taken_as_resolved": "57%"}, "Tauc gap": {"bar": "missed, with an error in a change of 23%, against a bar of 9% and 39% for predicting no change", "least_change_taken_as_resolved": "26%"}, "mean bond length": {"bar": "missed, with an error in a change of 2.7% among films, against a bar of 2% and 22% for predicting no change", "least_change_taken_as_resolved": "4%"}, "mean coordination number": {"bar": "missed, with an error in a change of 13% (15% among films), against a bar of 10% and 69% for predicting no change", "least_change_taken_as_resolved": "17%"}}}, "atoms_in_the_cell": {"Al": 10, "O": 67, "Ta": 16, "Zr": 6}, "density_g_per_cm3": 6.085, "youngs_modulus_gpa": 97.666, "mean_coordination": 5.312, "mean_bond_length_angstrom": 1.928, "formation_energy_ev_per_atom": -3.181, "static_dielectric_constant": 14.096, "refractive_index": 1.989, "tauc_gap_ev": 4.944, "bulk_modulus_gpa": 72.533, "shear_modulus_gpa": 38.283, "electronic_dielectric_constant": 3.824, "hse06_gap_between_levels_at_gamma_ev": 4.954, "failures": [], "structure_from_the_learned_potential": {"cubic_cell_side_angstrom": 10.962, "positions_angstrom": {"Al": [[1.703, 2.292, 6.912], [2.954, 3.782, 5.251], [4.142, 3.794, 2.123], [7.131, 8.258, 3.369], [4.34, 0.659, 6.221], [2.046, 9.835, 3.529], [8.577, 4.098, 10.791], [6.068, 7.1, 0.983], [2.01, 10.723, 7.847], [9.731, 5.039, 2.762]], "O": [[3.086, 3.162, 3.405], [0.384, 0.682, 10.584], [1.466, 7.458, 3.255], [7.489, 7.674, 0.175], [4.721, 4.259, 5.454], [1.711, 0.554, 4.006], [3.575, 7.151, 6.866], [1.713, 3.409, 10.232], [3.347, 2.064, 6.177], [5.595, 4.307, 2.947], [5.9, 7.923, 8.878], [1.811, 1.876, 1.53], [9.62, 8.097, 9.426], [5.946, 10.024, 10.534], [3.042, 9.813, 2.115], [9.349, 2.875, 9.794], [8.594, 10.314, 10.519], [9.35, 0.868, 8.439], [9.458, 5.535, 10.373], [3.311, 8.364, 9.348], [9.906, 6.4, 4.062], [0.988, 9.414, 8.226], [8.782, 4.188, 4.042], [4.603, 8.117, 0.848], [6.975, 4.891, 5.755], [0.582, 6.497, 8.901], [10.357, 1.505, 3.459], [8.727, 1.547, 1.043], [2.398, 4.164, 7.02], [3.35, 5.31, 1.627], [6.887, 3.915, 10.364], [4.605, 10.931, 4.649], [7.825, 9.463, 7.969], [5.207, 0.689, 1.987], [7.247, 7.195, 4.858], [10.48, 6.261, 1.702], [5.841, 8.87, 6.463], [2.264, 5.357, 4.461], [8.719, 8.494, 2.75], [3.46, 0.292, 10.809], [7.63, 3.209, 7.599], [2.249, 1.326, 8.634], [9.507, 1.67, 5.962], [6.496, 6.727, 2.622], [0.204, 9.637, 3.628], [1.508, 6.563, 0.339], [0.343, 3.014, 7.909], [0.324, 4.023, 2.732], [5.899, 1.494, 6.412], [3.436, 5.28, 9.443], [4.386, 6.77, 4.406], [1.067, 0.564, 6.565], [6.068, 9.401, 2.479], [3.724, 10.345, 7.364], [9.657, 4.557, 6.697], [0.872, 7.154, 6.226], [4.337, 3.084, 0.477], [8.747, 4.117, 1.579], [5.316, 5.882, 10.941], [8.837, 7.19, 6.748], [9.701, 9.541, 6.076], [2.623, 8.999, 4.948], [10.747, 8.566, 0.913], [7.385, 9.808, 4.568], [5.028, 3.513, 8.322], [7.158, 1.572, 3.73], [1.245, 2.901, 5.165]], "Ta": [[9.452, 2.585, 7.585], [10.578, 6.97, 10.627], [5.786, 5.646, 4.247], [4.477, 8.489, 7.799], [2.046, 1.601, 10.616], [7.753, 8.796, 6.235], [5.086, 4.177, 10.132], [8.811, 5.616, 5.514], [1.273, 2.275, 3.339], [5.961, 3.303, 6.735], [2.466, 7.165, 5.244], [9.507, 0.964, 10.358], [10.483, 8.095, 2.689], [7.362, 9.012, 9.841], [6.068, 0.05, 3.58], [4.514, 10.163, 0.993]], "Zr": [[10.664, 0.167, 5.18], [1.564, 4.687, 8.673], [8.678, 2.424, 2.835], [1.611, 5.631, 2.428], [10.691, 8.115, 7.617], [3.375, 6.908, 10.686]]}}, "structure_relaxed_by_dft": {"cubic_cell_side_angstrom": 10.93, "positions_angstrom": {"Al": [[1.737, 2.291, 6.907], [2.94, 3.789, 5.228], [4.138, 3.785, 2.1], [7.09, 8.27, 3.364], [4.313, 0.609, 6.187], [2.066, 9.825, 3.504], [8.543, 4.055, 10.773], [6.085, 7.032, 0.968], [2.003, 10.699, 7.874], [9.665, 5.054, 2.775]], "O": [[3.069, 3.192, 3.388], [0.44, 0.676, 10.577], [1.446, 7.42, 3.257], [7.518, 7.582, 0.176], [4.706, 4.249, 5.398], [1.72, 0.562, 3.999], [3.588, 7.13, 6.857], [1.682, 3.426, 10.199], [3.404, 2.086, 6.17], [5.602, 4.295, 2.905], [5.95, 7.835, 8.813], [1.841, 1.894, 1.535], [9.53, 8.047, 9.403], [5.958, 9.932, 10.481], [3.029, 9.762, 2.073], [9.308, 2.849, 9.742], [8.581, 10.276, 10.521], [9.387, 0.832, 8.415], [9.469, 5.458, 10.324], [3.348, 8.366, 9.367], [9.843, 6.411, 4.057], [0.955, 9.41, 8.251], [8.748, 4.186, 4.07], [4.627, 8.048, 0.865], [6.931, 4.888, 5.761], [0.586, 6.528, 8.885], [10.324, 1.498, 3.463], [8.743, 1.588, 1.039], [2.407, 4.174, 6.997], [3.347, 5.306, 1.615], [6.862, 3.868, 10.319], [4.496, 10.898, 4.58], [7.835, 9.466, 7.947], [5.184, 0.696, 1.941], [7.191, 7.208, 4.867], [10.433, 6.25, 1.703], [5.81, 8.955, 6.458], [2.218, 5.346, 4.461], [8.681, 8.51, 2.756], [3.484, 0.275, 10.73], [7.568, 3.142, 7.522], [2.262, 1.367, 8.604], [9.488, 1.665, 5.949], [6.506, 6.711, 2.62], [0.224, 9.625, 3.609], [1.494, 6.518, 0.346], [0.347, 3.017, 7.863], [0.277, 4.008, 2.734], [5.904, 1.387, 6.35], [3.427, 5.258, 9.406], [4.358, 6.75, 4.366], [1.105, 0.564, 6.555], [6.014, 9.394, 2.475], [3.695, 10.312, 7.365], [9.607, 4.572, 6.748], [0.867, 7.131, 6.244], [4.277, 3.053, 0.45], [8.665, 4.147, 1.598], [5.307, 5.835, 10.896], [8.788, 7.194, 6.74], [9.672, 9.519, 6.033], [2.595, 8.977, 4.936], [10.708, 8.535, 0.901], [7.324, 9.817, 4.541], [4.992, 3.432, 8.275], [7.09, 1.631, 3.713], [1.265, 2.888, 5.161]], "Ta": [[9.414, 2.579, 7.577], [10.538, 6.932, 10.616], [5.776, 5.635, 4.224], [4.49, 8.462, 7.803], [2.094, 1.624, 10.59], [7.72, 8.806, 6.206], [5.06, 4.134, 10.067], [8.761, 5.604, 5.532], [1.259, 2.273, 3.325], [5.888, 3.216, 6.665], [2.457, 7.144, 5.239], [9.523, 0.938, 10.33], [10.444, 8.086, 2.698], [7.413, 8.931, 9.8], [6.008, 0.096, 3.57], [4.528, 10.099, 0.962]], "Zr": [[10.659, 0.174, 5.172], [1.53, 4.694, 8.631], [8.644, 2.438, 2.833], [1.594, 5.597, 2.422], [10.636, 8.109, 7.612], [3.377, 6.862, 10.678]]}}, "run_times": ["melt and quench on the learned potential PET-MAD-S 1.6, 4 runs (99 atoms): 3,850 to 4,087 s each on 4 vCPUs (Intel Xeon).", "r²SCAN+rVV10 relaxation in VASP, 6 runs (99 atoms): 561 to 1,331 s each on 16 vCPUs (AMD EPYC).", "r²SCAN response to a field in VASP, 4 runs (99 atoms): 965 to 2,912 s each on 16 vCPUs (AMD EPYC, Intel Xeon).", "r²SCAN+rVV10 force constants in VASP, 4 runs (99 atoms): 609 to 785 s each on 16 vCPUs (AMD EPYC).", "r²SCAN+rVV10 elastic constants in VASP, 5 runs (99 atoms): 813 to 1,848 s each on 16 vCPUs (AMD EPYC, Intel Xeon).", "HSE06 levels in VASP, 4 runs (99 atoms): 145 to 275 s each on 16 vCPUs (AMD EPYC, Intel Xeon).", "r²SCAN optical spectrum in VASP, 4 runs (99 atoms): 613 to 1,094 s each on 16 vCPUs (AMD EPYC, Intel Xeon).", "melt and quench on the learned potential PET-MAD-S 1.6 (with VASP's single points, to correct its pressure), 2 runs (99 atoms): 8,200 to 8,402 s each on 4 vCPUs (AMD EPYC).", "r²SCAN+rVV10 elastic constants in VASP, with no result: 1,126 s on 16 vCPUs (AMD EPYC)."]}